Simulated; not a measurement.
{"formula": "SrPd2P4", "space_group": "Fddd", "property": "relaxed structure and formation energy", "method": {"name": "r²SCAN", "program": "dft", "known_error": "On compounds other than oxides and halides in our tests, it missed measured formation enthalpies by 0.06 eV per atom and volumes by 1.6% on average. Its competing phases and elements may have used any of our builds. Put on one zero, their energies agreed within 0.13 meV per atom in nine of ten, but about one magnetic run in fifty ended in another state."}, "notes": ["A learned potential took the relaxation's first steps, and DFT finished it. No distortion of lower symmetry was looked for, except any that an order of spins or orbitals brings, so the crystal may be unstable against one.", "The hull is built from a list of measured and predicted phases of these elements, in the same method. Most of those were relaxed by a learned potential and then loosely by DFT, which in a few left the potential's cell as it was.", "In our tests the cohesive energies of 22 transition metals missed by 0.4 eV per atom on average, and a compound carries its elements' errors in proportion.", "The states at the Fermi level are averaged over about 0.1 eV.", "The formation energy is relative to fcc Sr (ferromagnetic in r²SCAN, unlike the real metal; the moments lower that metal by about 8 meV per Sr atom), fcc Pd (ferromagnetic in r²SCAN, unlike the real metal; the moments lower that metal by about 10 meV per Pd atom) and black P (measured enthalpies usually start from red P or else from white P, which lies higher)."], "values": {"formation_energy_eV_per_atom": -0.711, "energy_above_hull_meV_per_atom": 39, "cohesive_energy_eV_per_atom": 4.07, "band_gap_eV": 0.0, "states_at_fermi_level_per_eV_per_atom": 0.36, "unenhanced_sommerfeld_coefficient_mJ_per_K2_per_mol_of_atoms": 0.84, "density_g_per_cm3": 5.32, "volume_Å3_per_atom": 18.93, "magnetic_order": "none", "dimensions_of_bonding": 3, "is_polar": false, "nearest_neighbours_Å": {"P–P": 2.21, "Pd–P": 2.38, "Sr–P": 3.2}, "neighbours": {"Sr": "8 P (4 at 3.20 and 4 at 3.22 Å) [4 more P at 3.78 Å]", "Pd": "4 P (2 at 2.38 and 2 at 2.39 Å) and 2 Pd at 2.85 Å [PdP₄ tetrahedron, angles 97 to 115°]", "P": "2 P at 2.21 Å, 2 Pd at 2.38 and 2.39 Å and 2 Sr at 3.20 and 3.22 Å"}, "shortest_distances_of_other_pairs_Å": {"Sr–Pd": 3.55}, "lowest_mixture_of_other_formulas": [{"formula": "PdP2", "space_group": "C2/c", "share_of_atoms": 0.571, "formation_energy_eV_per_atom": -0.497, "structure_is_from": "the Materials Project"}, {"formula": "Sr3Pd2P4", "space_group": "C2/m", "share_of_atoms": 0.429, "formation_energy_eV_per_atom": -1.087, "structure_is_from": "Alexandria"}], "energy_above_that_mixture_meV_per_atom": 39}, "structure": {"origin_choice": 2, "cell": {"a": 5.365, "b": 9.989, "c": 19.783}, "sites": [["Sr", "8a", 0.125, 0.125, 0.125], ["Pd", "16g", 0.125, 0.125, 0.5073], ["P", "32h", 0.0554, 0.3217, 0.5725]], "relaxed_in": "r²SCAN", "before_relaxation": {"source": "a guess, made by putting other elements into another crystal's structure, and relaxing or resizing it with learned potentials", "space_group": "Fddd", "origin_choice": 2, "cell": {"a": 5.307, "b": 10.06, "c": 19.981}, "sites": [["Sr", "8a", 0.125, 0.125, 0.125], ["Pd", "16g", 0.125, 0.125, 0.505], ["P", "32h", 0.0544, 0.3186, 0.5733]]}}, "notes_on_the_results": {"notes": ["Through its 8 P, Sr shares edges with 4 Sr, and corners with 16 Pd. Through its 4 P, Pd shares edges with 2 Pd, and corners with 8 Sr.", "Another structure of this formula, one built by analogy with a form of BaPd₂P₄, in space group I4/mmm, lies 8 meV per atom above the crystal.", "The relaxed crystal is itself among the listed phases, one built by analogy with a form of SrNi₂P₄.", "No moments survive from a start with parallel spins."]}, "run_times": {"relaxation_and_ground_state": ["The learned potential PET-MAD, first guess at the structure, which DFT may not use (14 atoms): 14 s on 4 vCPUs (AMD EPYC).", "r²SCAN single point, 2 runs (14 atoms): 13 s (160 k-points, light settings) and 19 s (48 k-points, spin-polarised) on 4 vCPUs (AMD EPYC).", "r²SCAN single point, 2 runs (14 atoms): 8 s (160 k-points, spin-polarised, light settings) and 11 s (324 k-points) on 16 vCPUs (AMD EPYC).", "r²SCAN relaxation (14 atoms, 160 k-points, 6 steps): 16 s on 16 vCPUs (AMD EPYC).", "r²SCAN single point with band energies (14 atoms, 160 k-points, bands at 147 k-points): 14 s on 16 vCPUs (AMD EPYC).", "Together these used 16 vCPU-minutes."]}}